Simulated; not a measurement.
{"formula": "Li2Ba2ThSe5", "space_group": "C2/m", "property": "band gap under pressure", "method": {"name": "r²SCAN+rVV10, from cells of slightly less and more volume with the shape and atoms relaxed, at 0 K", "program": "dft", "known_error": "In our tests of r²SCAN on nine mostly stiff crystals without moments, the gap's dE/d ln V was on average 1.0 eV from the measured one and its dE/dP 7 meV per GPa, though a soft crystal's error per GPa can be many times that."}, "notes": ["The slopes leave out spin–orbit coupling, which can change them.", "The remaining notes are on the crystal's structure and ground state.", "The gap in r²SCAN+rVV10 is typically 20 to 30% too narrow, by our tests."], "structure": {"cell": {"a": 14.183, "b": 4.375, "c": 10.109, "beta": 117.93}, "sites": [["Li", "4i", 0.4279, 0, 0.6751], ["Ba", "4i", 0.1715, 0, 0.7079], ["Th", "2a", 0, 0, 0], ["Se", "2d", 0, 0.5, 0.5], ["Se", "4i", 0.1588, 0, 0.3083], ["Se", "4i", 0.3886, 0, 0.0655]], "relaxed_in": "r²SCAN+rVV10", "starting_structure": "a calculated one, made by putting other elements into a structure from the Materials Project or the Crystallography Open Database and relaxing it with the learned potential PET-OMat"}, "values": {"gap_slope_with_pressure_meV_per_GPa": -69.0, "gap_slope_with_log_volume_eV": 2.52, "least_direct_gap_slope_with_log_volume_eV": 2.88, "hydrostatic_bulk_modulus_GPa": 36.6}, "ground_state": {"method": "r²SCAN+rVV10", "program": "dft", "energy_above_hull_meV_per_atom": 0, "band_gap_eV": 1.78, "band_gap_with_spin_orbit_eV": 1.72, "magnetic_order": "none"}, "notes_on_the_results": {"notes": ["With 2% less and more volume (steps of 0.02 in ln V), and the shape and atoms relaxed, the pressure changes by +0.77 and −0.69 GPa, which is a bulk modulus of 36.6 GPa. Each 1% of volume changes a by 0.36%, b by 0.15% and c by 0.55%, and the angles too.", "The r²SCAN+rVV10 gap changes by −51 meV when squeezed and by +49 meV when stretched, so dE/d ln V is 2.52 eV and dE/dP is −69.0 meV per GPa.", "The least direct gap changes by −59 meV when squeezed and by +56 meV when stretched, so its dE/d ln V is 2.88 eV and its dE/dP is −78.8 meV per GPa."]}, "run_times": {"this_property": ["r²SCAN+rVV10 relaxation in a fixed cell, 9 runs (10 atoms, 144 k-points): from 6 s (2 steps) to 34 s (4 steps) on 16 vCPUs, summing to 2.8 min.", "r²SCAN+rVV10 single point with band energies, 3 runs (10 atoms, 36 k-points, bands at 59 k-points): 4 to 6 s each on 16 vCPUs (AMD EPYC), summing to 15 s.", "Together these used 49 vCPU-minutes."]}}